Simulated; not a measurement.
{"formula": "ScMoO4Cl", "space_group": "P4/nmm", "property": "band gap", "method": {"name": "HSE06, without phonons or spin–orbit coupling, but for the values that name the coupling", "program": "dft"}, "values": {"band_gap_eV": 4.38, "gap_type": "indirect", "valence_top_at": "Z", "conduction_bottom_at": "Γ", "least_direct_gap_eV": 4.49, "least_direct_gap_at": "Z", "band_gap_with_spin_orbit_eV": 4.35}, "structure": {"origin_choice": 2, "cell": {"a": 6.987, "c": 5.116}, "sites": [["Sc", "2c", 0.25, 0.25, 0.2382], ["Mo", "2a", 0.75, 0.25, 0], ["O", "8i", 0.25, 0.5445, 0.2], ["Cl", "2c", 0.25, 0.25, 0.7188]], "relaxed_in": "r²SCAN", "starting_structure": "a calculated one from the Open Quantum Materials Database"}, "ground_state": {"method": "r²SCAN", "program": "dft", "energy_above_hull_meV_per_atom": 0, "band_gap_eV": 3.41, "magnetic_order": "none"}, "notes_on_the_results": {"notes": ["The gap with spin–orbit coupling is HSE06's, less the 0.03 eV that the coupling takes from the gap in r²SCAN on this structure."], "on_the_method": {"known_error": "In our tests on 35 oxides of early transition metals to which it gave over 4 eV, HSE06's gap was always wider than the measured one, mostly an edge of absorption, by 1.0 eV on average."}}, "run_times": {"this_property": ["HSE06 single point with band energies (14 atoms, 36 k-points, bands at 6 k-points): 12 s on 16 vCPUs (Intel Xeon).", "r²SCAN+SOC single point with band energies (14 atoms, 48 k-points, with a search for the band edges over many further k-points): 9 s on 16 vCPUs (Intel Xeon).", "Together these used 5.6 vCPU-minutes.", "Of these, the runs added for a study of the band edges with spin–orbit coupling (methods run: r²SCAN+SOC) used 2.4 vCPU-minutes.", "A calculation may also rest on runs that weren't added for it."]}}